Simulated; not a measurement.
{"formula": "CuRuO3", "space_group": "Im-3", "property": "relaxed structure and formation energy", "method": {"name": "r²SCAN+U (U = 3 eV on Cu)", "program": "dft", "known_error": "On oxides, oxysalts and halides of mono- and divalent Cu in our tests, each left out of the fit of its elements' energies, it missed measured formation enthalpies by 0.02 eV per atom on average. Its competing phases and elements may have used any of our builds. Put on one zero, their energies agreed within 0.13 meV per atom in nine of ten, but about one magnetic run in fifty ended in another state."}, "notes": ["A learned potential took the relaxation's first steps, and DFT finished it. No distortion of lower symmetry was looked for, except any that an order of spins or orbitals brings, so the crystal may be unstable against one.", "The hull is built from a list of measured and predicted phases of these elements, in the same method. Most of those were relaxed by a learned potential and then loosely by DFT, which in a few left the potential's cell as it was.", "The energies of the metals with a U, and of O₂, F₂ and Cl₂, each have a shift that is fitted to measured formation enthalpies.", "The states at the Fermi level are averaged over about 0.1 eV.", "A label such as Cu1 counts that element's sites, in the structure's order.", "The formation energy is relative to Cu's fitted energy, hcp Ru and O₂'s fitted energy.", "Our list of phases has no other structure of this formula, so none was compared.", "The calculation leaves out spin–orbit coupling, which is strong on Ru, and can change or remove the moments, and with them the order and any gap.", "r²SCAN+U can choose the wrong magnetic order, or give one to a crystal that really has none."], "caution": "Some of these results are doubtful; see the notes after them.", "structure": {"cell": {"a": 7.389}, "sites": [["Cu", "2a", 0, 0, 0], ["Cu", "6b", 0, 0.5, 0.5], ["Ru", "8c", 0.25, 0.25, 0.25], ["O", "24g", 0, 0.1769, 0.3094]], "relaxed_in": "r²SCAN+U (U = 3 eV on Cu)", "before_relaxation": {"source": "a calculated one from the Open Quantum Materials Database", "space_group": "Im-3", "cell": {"a": 7.382}, "sites": [["Cu", "2a", 0, 0, 0], ["Cu", "6b", 0, 0.5, 0.5], ["Ru", "8c", 0.25, 0.25, 0.25], ["O", "24g", 0, 0.1746, 0.3108]]}}, "values": {"formation_energy_eV_per_atom": -1.012, "energy_above_hull_meV_per_atom": 89, "band_gap_eV": 0.0, "states_at_fermi_level_per_eV_per_atom": 0.26, "unenhanced_sommerfeld_coefficient_mJ_per_K2_per_mol_of_atoms": 0.6, "density_g_per_cm3": 7.0, "volume_Å3_per_atom": 10.08, "magnetic_order": "ferrimagnetic", "kind_of_order_is_decided_in_this_method": true, "net_moment_μB_per_formula_unit": 1.5, "dimensions_of_bonding": 3, "is_polar": false, "nearest_neighbours_Å": {"Cu–O": 1.92, "Ru–O": 1.97}, "neighbours": {"Cu1": "12 O at 2.63 Å [CuO₁₂ icosahedron]", "Cu2": "8 O (4 at 1.92 and 4 at 2.77 Å) [CuO₄ square, angles 86 to 94°; 4 more O at 3.31 Å]", "Ru": "6 O at 1.97 Å [RuO₆ octahedron]", "O": "3 Cu (1 at 1.92, 1 at 2.63 and 1 at 2.77 Å) and 2 Ru at 1.97 Å"}, "shortest_distances_of_other_pairs_Å": {"Cu–Ru": 3.2, "Cu–Cu": 3.69, "Ru–Ru": 3.69}, "lowest_mixture_of_other_formulas": [{"formula": "RuO2", "space_group": "P4_2/mnm", "share_of_atoms": 0.6, "formation_energy_eV_per_atom": -1.292, "structure_is_from": "the Materials Project"}, {"formula": "CuO", "space_group": "C2/c", "share_of_atoms": 0.4, "formation_energy_eV_per_atom": -0.813, "structure_is_from": "the Materials Project"}], "energy_above_that_mixture_meV_per_atom": 89}, "notes_on_the_results": {"notes": ["Through its 12 O, Cu1 shares faces with 8 Ru, edges with 6 Cu, and corners with 12 Cu. Through its 8 O, Cu2 shares edges with 6 Cu and 8 Ru, and corners with 4 Cu. Through its 6 O, Ru shares faces with 2 Cu, edges with 6 Cu, and corners with 6 Ru (Ru–O–Ru 139°).", "Occupations of the d shells' natural orbitals, out of 1 for each spin, with U = 3 eV on Cu: Cu1, majority 1.00 × 5 and minority 0.99 × 3, 0.98 × 2; Cu2, majority 1.00 × 2, 0.99, 0.98, 0.94 and minority 1.00 × 3, 0.98, 0.44.", "The electrons with a U may settle in several states, and this is the lowest that a search found in this cell.", "Its electrons could fill whole bands, but these overlap the next by at least 0.76 eV.", "The crystal comes out as a metal with its U, which suits insulators: a U favours moments, and an order of charges or orbitals that would open a gap can be missed."]}, "run_times": {"relaxation_and_ground_state": ["The learned potential PET-MAD, first guess at the structure, which DFT may not use (20 atoms): 11 s on 4 vCPUs (Intel Xeon).", "r²SCAN+U single point (20 atoms, 4×4×4 k-mesh, spin-polarised): 2.0 min on 4 vCPUs (AMD EPYC).", "r²SCAN+U search for the lowest filling of the orbitals, 2 runs (20 atoms, 3×3×3 k-mesh, spin-polarised, light settings): 11 to 13 s each on 4 vCPUs (AMD EPYC).", "r²SCAN+U single point, 8 runs (20 atoms): from 8 s (3×3×3 k-mesh, spin-polarised, light settings) to 22 s (6×6×6 k-mesh, spin-polarised, light settings) on 4 vCPUs (AMD EPYC), summing to 2.0 min.", "r²SCAN+U single point, 10 runs (spin-polarised): from 13 s (20 atoms, 8×8×8 k-mesh) to 2.0 min (40 atoms, 108 k-points, light settings) on 16 vCPUs (AMD EPYC), summing to 5.9 min.", "r²SCAN+U relaxation, 2 runs (20 atoms, 6×6×6 k-mesh, spin-polarised, 5 steps): 15 to 50 s each on 16 vCPUs (AMD EPYC).", "r²SCAN+U single point with band energies, 2 runs (20 atoms, 8×8×8 k-mesh, spin-polarised): 16 s (bands at 23 k-points) and 25 s (bands at 90 k-points) on 16 vCPUs (AMD EPYC).", "Together these used 2.4 vCPU-hours."]}}